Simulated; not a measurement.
{"fragment": "SiCl", "formula": "SiCl", "covered_by": "O*, 16 in the cell, or 12.9 a nm²", "face": "tetragonal WSi₂(112)", "about": "Part of a network of reactions for the thermal atomic layer deposition of WSi2 on itself. The slab was cut from the crystal at rev-vdW-DF2's lattice (a = 3.226, c = 7.858 Å), and is 8.4 Å thick, with its lowest 57% of atoms held and Si outermost. In rev-vdW-DF2 it had the lowest surface energy of 19 endings of 9 low-index faces that aren't polar, each in its smallest cell, at chemical potentials midway between those of the film's equilibria with its two neighbouring solids. In rev-vdW-DF2's tests of this slab with Cl, CO and an adatom, a finer k-mesh than the energies' moved an energy of adsorption by up to 0.005 eV (0.3%), a wider cell (where the site was the same) by 0.04 eV (2.4%), and more held layers by 0.09 eV (5.5%), where the percentages are of those energies' mean size. Its outer atoms shift off their symmetric places, in patterns that lie within 0.02 eV a cell of one another. The film is taken to be this form of the crystal, though it may grow in another, or be amorphous.", "method": "Plane-wave PAW DFT in our DFT code. rev-vdW-DF2 made the structures and vibrations, from starts that learned potentials proposed, and r²SCAN+rVV10, optB88-vdW and RPBE are single points on those structures. optB88-vdW is close kin to rev-vdW-DF2, so their agreement shows little. RPBE has no dispersion, so it binds large fragments too weakly, to the slab and to each other. A star marks what is adsorbed. Energies are electronic, with no zero-point energy unless they say so. PET-MAD ran with D3 dispersion. The slab is W24Si60, with its lowest 48 atoms held, in a cell of 1.24 nm² by 25 Å, with a dipole correction. Its k-mesh is 2×2 shifted for structures and 3×3 for energies, which are extrapolated from a Gaussian smearing of 0.2 eV. Each energy had a search for lower electronic states. rev-vdW-DF2's also tested for a magnet, and the other methods have spin only where it found one. In a bond or a structure the slab's atoms are marked (s) and the layer's (l), and z is from the slab's highest atom under the layer alone. Atoms count as bonded within 1.22 times the sum of their covalent radii plus 0.1 Å, and hollows of different stacking aren't told apart. Wavenumbers are with the slab held still, so by the reduced mass the stretch of a bond to one of its atoms is too low, by up to about half where that atom is much the lighter. The layer is held still too, so the stretch of a heavy atom's bond to one of its light atoms can be several times too low. The layer's copies are spectators, and whatever the equation names is added to them. Every structure has that same count, which stay whole on the slab but are arranged anew, and its energy is taken against the layer alone, as its own search arranged it, which needn't be the lowest way. What is added can squeeze the spectators into the rest of a small cell, which can cost more than on a wide face at this coverage. Only a metal atom that is added, bare or in a complex, may bond to spectators, and not if one of its ligands is their like. Any other bond to one counts as another species, and so as another step. Whether such a layer would form, or last at a process's temperature, isn't tested here.", "the_layer_alone_in_rev-vdW-DF2": {"copies_by_their_bonds": {"O to 2 Si": 12, "O to 2 Si and 1 W": 3, "O to 1 Si and 1 W": 1}, "copies_under_a_slab_atom": 3, "it_rebuilds_the_face": "It moves atoms of the slab by up to about 1.7 Å."}, "known_errors": ["Against 9 binding energies of H, O and small molecules on Ru, Rh and Ir, derived from measurements, the mean absolute error was 0.33 eV (29% of the mean size) in rev-vdW-DF2, 0.49 (43%) in r²SCAN+rVV10, 0.33 (29%) in optB88-vdW and 0.29 (25%) in RPBE. In rev-vdW-DF2, all of them were too strong. RPBE's error is mostly that of NH₃ and two alkanes, which it binds too weakly or not at all. In rev-vdW-DF2, 7 differences between them of over 0.2 eV (0.61 on average) were 25% off, and 100% had the right sign. So rev-vdW-DF2 missed our pass mark (0.2 eV and 25%, with differences under 50% off and 85% right in sign). Trends between faces are barely tested. No measured case had a halogen, a precursor or a large ligand, or was on Mo or a compound.", "That check is of clean faces. Among spectators only two values were checked, water's binding among O on Ru and CO's barrier to burning among O on Rh (with 0.44 of a layer, against the measured 0.5), and the mean absolute error was 0.18 eV (20% of the mean size) in rev-vdW-DF2, 0.33 (37%) in r²SCAN+rVV10, 0.18 (21%) in optB88-vdW and 0.27 (30%) in RPBE. These are too few for a pass.", "A lower arrangement may exist. A fragment that is no step's reactant has seldom had such a start.", "Of 161 random states and tops on covered faces, a search twice as long from another seed found one lower by over 0.1 eV for 29 (18%), by 1.12 eV at most, and only a higher one for 25. It found one for 1 of the 2 that had none.", "In 14 random cases with no spin in the narrower cells, VASP's r²SCAN+rVV10 gave the saddles' heights over their two ends within 0.008 eV of this program's on average (1.0% of their mean size), and 0.04 eV at worst."], "search": "The learned potential PET-MAD relaxed 124 starts, and then 64 changes to the lowest. Some were set aside, as it bonded to a spectator (66 starts); one of the slab's atoms left its site (7 starts); it broke up (6 starts); two spectators came within bonding distance (1 start). Another learned potential relaxed the lowest again. DFT relaxed 5 of the proposed structures.", "reaction": "SiH4(g) + HCl(g) → SiCl* + 2.5 H2(g)", "its_energy_eV": {"covered": {"rev-vdW-DF2": -0.26, "r²SCAN+rVV10": -0.65, "optB88-vdW": 0.11, "RPBE": 0.43, "range": "1.08 eV, 298% of their mean size (0.76 eV without RPBE)", "signs": "differ"}, "clean": {"rev-vdW-DF2": -1.12, "r²SCAN+rVV10": -1.16, "optB88-vdW": -1.08, "RPBE": -0.64}}, "rise_from_the_clean_face_eV": {"rev-vdW-DF2": 0.86, "r²SCAN+rVV10": 0.51, "optB88-vdW": 1.19, "RPBE": 1.07, "range": "0.68 eV, 75% of their mean size (0.68 eV without RPBE)", "signs": "agree"}, "in_rev-vdW-DF2": {"bonded": "Si to 3 Si and 1 W", "bonded_on_the_clean_face": "Si to 2 Si and 1 W", "bonds_to_the_slab_Å": {"Si1–Si(s)": [2.37, 2.37, 2.52], "Si1–W(s)": [2.56]}, "own_bonds_Å": {"Si1–Cl2": 2.06}, "bader_charge_e": -0.02, "bader_charges_e": {"Si1": 0.67, "Cl2": -0.68}, "work_function_eV": {"the_layer_alone": 5.9, "with_it": 5.95}, "wavenumbers_cm-1": "85 95 181 245 331 548", "to_the_nearest_spectators_Å": ["Si1–O(l) 3.03", "Si1–O(l) 3.13", "Si1–O(l) 3.24"], "structure_Å": "Si1 0.00 0.00 -0.20; Cl2 -0.07 0.71 1.73; Si(s) -0.63 0.75 -2.52; W(s) 1.83 -0.04 -1.98; Si(s) -1.90 -1.11 -1.08; Si(s) 1.37 -1.93 -0.31; O(l) -2.16 2.12 -0.12; O(l) 0.36 3.10 -0.40; O(l) -3.21 -0.45 -0.18"}, "doubts": ["Some of these results are doubtful; see the notes after them."], "notes_on_the_results": {"doubts": ["SiCl*, with the layer, moves an atom of the slab by about 1.86 Å, so it doesn't simply lie on the face as that was cut.", "In rev-vdW-DF2 1 of 5 starts of SiCl* didn't stay as they were. The lowest of those became Cl* + Si*, 0.30 eV above the given state, which may be short-lived."]}, "run_times": ["a search for a fragment's layers with the learned potential PET-MAD (113 atoms): 4,256 s on 16 vCPUs (AMD EPYC).", "anneals by molecular dynamics, and relaxations with a learned potential, and not DFT (100 atoms): 118 s on one shared H100.", "relaxations with a learned potential, and not DFT, 2 runs (100 to 102 atoms): 2 s each on one shared H100.", "rev-vdW-DF2 relaxation of a slab in our DFT code, 8 runs (100 to 102 atoms): 67 to 260 s each on 16 vCPUs (AMD EPYC, Intel Xeon).", "rev-vdW-DF2 single point on a slab in our DFT code, with a search for lower electronic states, 3 runs (100 to 102 atoms): 46 to 658 s each on 16 vCPUs (AMD EPYC, Intel Xeon).", "a search for a fragment's poses with the learned potential PET-MAD (86 atoms): 161 s on 16 vCPUs (AMD EPYC).", "a search for a fragment's poses among spectators with the learned potential PET-MAD (102 atoms): 797 s on 16 vCPUs (Intel Xeon).", "r²SCAN+rVV10 single point on a slab in our DFT code, with a search for lower electronic states, 2 runs (100 to 102 atoms): 128 to 146 s each on 16 vCPUs (AMD EPYC).", "optB88-vdW single point on a slab in our DFT code, with a search for lower electronic states, 2 runs (100 to 102 atoms): 35 to 60 s each on 16 vCPUs (AMD EPYC).", "RPBE single point on a slab in our DFT code, with a search for lower electronic states, 2 runs (100 to 102 atoms): 31 to 41 s each on 16 vCPUs (AMD EPYC).", "rev-vdW-DF2 force constants of an adsorbate by finite differences in our DFT code (102 atoms): 191 s on 16 vCPUs (Intel Xeon)."]}